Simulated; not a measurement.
{"formula": "LaPd3Al2", "space_group": "P6/mmm", "property": "optical response and colour of a metal", "method": {"name": "r²SCAN", "program": "dft", "known_error": "In our tests on 21 metals, its reflectance near 633 nm missed the measured one by 4 percentage points in the median, but by 19 to 28 in copper, TiN and AuAl₂, and in an earlier test by 38 in VN."}, "notes": ["The spectrum is that of independent particles, without local fields or spin–orbit coupling. The free electrons' damping isn't calculated, but taken as 0.1 eV. The transitions between bands are smeared by 0.1 eV, and their lifetimes, which would smooth peaks and dips, are left out.", "A reflectance is a flat surface's at normal incidence, and the colour is that of its mirror reflection in daylight. They and ε are means over polarisations. The film is free-standing and has that mean ε, and the sunlight is AM1.5G. The sphere is far smaller than the wavelength, and a value for a range is a mean over photon energy.", "r²SCAN misplaces the f levels of La, so the transitions from or to them are unreliable.", "The lowest plasmon is taken as the first energy at which ε₁ rises through zero with an ε₂ under 2, or under 5 if that zero is sharp. The strongest peak of energy loss can lie far higher. Over 8 eV ε₁ often grazes zero, so the plasmon can be many eV wide, and another zero could have counted. Its energy hasn't been tested against measurement."], "caution": "The crystal's structure or ground state is in some doubt; see the notes after the results.", "values": {"unscreened_plasma_energy_of_free_electrons_eV": 5.14, "least_unscreened_plasma_energy_over_polarisations_eV": 3.64, "polarisation_of_plasmon_and_onset": "along c", "lowest_plasmon_eV": 12.03, "interband_onset_eV": null, "reflectance_percent": {"450 nm": 40, "550 nm": 57, "633 nm": 59, "650 nm": 59}, "permittivity_at_633_nm": {"ε1": -5.1, "ε2": 12}, "interband_ε2": {"0.5 eV": 48, "0.75 eV": 29, "1 eV": 31, "1.25 eV": 21, "1.5 eV": 16, "2 eV": 12, "3 eV": 9.0, "5 eV": 7.4}, "plasmonic_quality_−ε1/ε2_at_633_nm": 0.42, "colour_CIELAB": {"L*": 80, "a*": -4, "b*": 14, "C*": 15}, "sunlight_absorbed_by_an_opaque_piece_percent": 39, "daylight_through_a_10_nm_film_percent": 38, "width_of_hyperbolic_range_eV": 0.0, "absorption_of_a_small_sphere_in_water_um2_per_um3": {"400 to 700 nm": 25, "700 to 1350 nm": 5.4}, "mean_interband_ε2_from_800_to_2500_nm": 28}, "structure": {"cell": {"a": 5.665, "c": 3.949}, "sites": [["La", "1a", 0, 0, 0], ["Pd", "3g", 0.5, 0, 0.5], ["Al", "2c", "1/3", "2/3", 0]], "relaxed_in": "r²SCAN", "starting_structure": "a calculated one from the Alexandria database"}, "ground_state": {"method": "r²SCAN", "program": "dft", "energy_above_hull_meV_per_atom": 15, "magnetic_order": "none"}, "notes_on_the_results": {"notes": ["The free electrons' plasma energy is 5.14 eV (3.6 across c and 7.3 along c). The plasmon is given for light polarised along c, where the crystal conducts best. That polarisation's ε₁ first rises through zero at 3.25 eV, but with an ε₂ of 5.2 that is too damped to count as a plasmon. The lowest zero that is sharp, or has little loss, is the plasmon at 12.03 eV.", "Up to 8 eV, the mean ε₂ of the transitions between bands has local peaks of 9.7 at 3.2 eV and 9.3 at 4.2 eV. For light polarised along c, the ε₂ of the transitions between bands is already over 1 at 0.3 eV, the lowest energy that is looked at, so no onset is given. A clear window, in which it stays under 1 just above the plasmon, is looked for only where the plasmon lies under 5 eV.", "At 633 nm, by axis, ε is −0.82 + 14i across c and −14 + 8.2i along c. Depending on the polarisation, it reflects 49% across c and 77% along c, a contrast of 28 points.", "Between 0.5 and 5 eV, a small sphere of it in water absorbs with its most prominent peak at 2.69 eV, where its cross-section for each volume is 41 μm² per μm³ and ε is −4.0 + 4.2i for the polarisation that absorbs most. By 5 eV that cross-section has risen further, to 62. The sphere's plasmon needs ε₁ near −3.5 and a small ε₂.", "From 2.65 eV to 3.23 eV, ε₁ is negative for one polarisation and positive for another, and that is the widest of several such stretches. But to count as hyperbolic it has to be larger in size than ε₂ in both, and no such range is 0.05 eV wide. Within that stretch it comes nearest at 2.88 eV, where ε is 3.6 + 9.4i across c and −1.8 + 4.4i along c.", "The remaining notes are on the crystal's structure and ground state.", "The crystal lies 15 meV per atom above another structure of this formula, one from OQMD in space group Pnma."]}, "run_times": {"this_property": ["r²SCAN single point with independent-particle optics (6 atoms, 704 k-points, 98 bands, k·p interpolation between the k-points): 55 s on 4 vCPUs (AMD EPYC)."]}}